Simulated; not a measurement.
{"formula": "Na3VO4·3H2O", "space_group": "R3", "property": "quasiparticle band gap", "method": {"name": "G₀W₀ from r²SCAN with the DFT code's correction for the incomplete basis, without phonons or spin–orbit coupling", "program": "The DFT code, with the basis correction from", "known_error": "In our tests on 28 compounds of Ti, V or Cr, G₀W₀ from r²SCAN with the basis correction and the self-energy's diagonal alone missed 9 measured band gaps by 0.3 eV on average (by 6% in the median) and by 0.9 at worst, and was too wide in 7 and too narrow in 2. It lay from 0.27 eV below to 2.61 eV above the 19 measured optical gaps, which excitons can lower, and differed from them by 32% in the median. Spin–orbit coupling was included in 24 of those tests."}, "notes": ["Excitons absorb light below this gap: by some tens of meV in a covalent semiconductor, by up to several tenths of an eV in an oxide, and by 1 to 4 eV where molecular ions or separate groups, such as NO₂⁻ or VO₄³⁻, hold them.", "Coordinates of k are in the reciprocal axes of the conventional cell."], "structure": {"cell": {"a": 8.438, "c": 7.711}, "sites": [["Na", "9b", 0.0188, 0.2317, 0], ["V", "3a", 0, 0, 0.5888], ["O", "3a", 0, 0, 0.8089], ["O", "9b", 0.0831, 0.2171, 0.5048], ["O", "9b", 0.1243, 0.6891, 0.8624], ["H", "9b", 0.0145, 0.6748, 0.1863], ["H", "9b", 0.0371, 0.8336, 0.3049]], "relaxed_in": "r²SCAN", "starting_structure": "a calculated one from the Materials Project"}, "values": {"band_gap_eV": 6.86, "gap_type": "indirect, but nearly direct", "valence_top_at": "zone-boundary point k = (0.5, 0.5, 0)", "conduction_bottom_at": "zone-boundary point k = (0, 1, 0.5)", "least_direct_gap_eV": 6.89, "least_direct_gap_at": "zone-boundary point k = (0, 1, 0.5)", "numerical_error_eV": 0.26, "quasiparticle_weight_at_valence_top": 0.76, "quasiparticle_weight_at_conduction_bottom": 0.76, "gap_between_the_same_states_in_r²SCAN_eV": 4.44, "gap_between_the_same_states_with_bare_exchange_eV": null}, "ground_state": {"method": "r²SCAN", "program": "dft", "energy_above_hull_meV_per_atom": 0, "band_gap_eV": 4.43, "magnetic_order": "none"}, "notes_on_the_results": {"notes": ["Other k-points, in another valley or along a flat band, lie so near an edge in energy that whether the gap is direct is too close to tell. Taken at face value, the valence band is about as high at a point near k = (0.2, 0.8, 0.23) as at the zone-boundary point k = (0.5, 0.5, 0), and the conduction band is 0.04 eV higher at a point near k = (0.2, 0.8, 0.23) than at the zone-boundary point k = (0, 1, 0.5).", "On 27 k-points, with the screening and the empty bands cut off at 100 eV, G₀W₀'s gap is an unconverged 7.24 eV between the final edge states. Extrapolating the mesh, from 16 and 27 points, changes that by +0.02 eV. The DFT code's own correction for the incomplete basis, taken from two further runs on that finer mesh, one without it and one with it and with the program's own choice of bands and screening cutoff, changes it by −0.39 eV. An edge lies between the mesh's points, where the correction is interpolated. The numerical error is about ±0.26 eV, mostly from the basis. The basis's share of that error isn't measured for this crystal, but is taken as 40% of the correction, and at least 0.25 eV.", "An edge lies at a k-point that only the coarser mesh has, so the gap with bare exchange isn't given.", "The compact d levels of V converge very slowly with the basis in GW, so where they form a band edge, the gap rests on the DFT code's correction for that basis, and may be off by a few tenths of an eV. Its accuracy isn't established for V, where the error may be larger.", "As is usual, this G₀W₀ takes only the self-energy's diagonal, and linearises the quasiparticle equation. The weights Z are from the runs without the basis correction.", "The DFT code gives the quasiparticle levels and their correction for the basis, and our own scripts extrapolate them in k-points and interpolate them onto a denser mesh of k-points."]}, "run_times": {"this_property": ["G₀W₀@r²SCAN quasiparticle energies with their ground state, 2 runs (17 atoms, 404 bands, 100 eV screening cutoff): 18 s (16 k-points) and 26 s (3×3×3 k-mesh) on 4 vCPUs.", "r²SCAN single point with band energies (17 atoms, 4×4×4 k-mesh, bands at 7 k-points): 8 s on 4 vCPUs (Intel Xeon).", "G₀W₀@r²SCAN quasiparticle energies without the basis correction, with their ground state (17 atoms, 3×3×3 k-mesh, 404 bands, 100 eV screening cutoff): 22 s on 4 vCPUs (Intel Xeon).", "G₀W₀@r²SCAN quasiparticle energies with the basis correction, with their ground state (17 atoms, 3×3×3 k-mesh, 268 bands, 101 eV screening cutoff): 25 s on 4 vCPUs (Intel Xeon).", "Together these used 6.6 vCPU-minutes."]}}